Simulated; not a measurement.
{"formula": "Y4GeSiC", "space_group": "Cmcm", "property": "band gap", "method": {"name": "HSE06, without phonons or spin–orbit coupling", "program": "dft", "known_error": "In our tests HSE06 closed several narrow gaps, of up to 0.3 eV, and an optical one of 0.75 eV. A zero can also be false where the real crystal has a lower symmetry."}, "values": {"band_gap_eV": 0.0}, "structure": {"cell": {"a": 6.617, "b": 15.158, "c": 6.618}, "sites": [["Y", "4c", 0, 0.0814, 0.25], ["Y", "4c", 0, 0.418, 0.25], ["Y", "8d", 0.25, 0.25, 0], ["Ge", "4c", 0, 0.6125, 0.25], ["Si", "4c", 0, 0.8867, 0.25], ["C", "4c", 0, 0.25, 0.25]], "relaxed_in": "r²SCAN", "starting_structure": "a calculated one from the Alexandria database"}, "ground_state": {"method": "r²SCAN", "program": "dft", "energy_above_hull_meV_per_atom": 45, "band_gap_eV": 0.0, "magnetic_order": "none"}, "notes_on_the_results": {"notes": ["The valence and conduction bands overlap, by at least 0.42 eV."]}, "run_times": {"this_property": ["HSE06 single point with band energies (14 atoms, 48 k-points, bands at 7 k-points): 35 s on 16 vCPUs (AMD EPYC)."]}}